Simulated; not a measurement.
{"formula": "Zn3V2O8", "space_group": "Cmce", "property": "vacancy", "of": {"defect": "Zn vacancy", "site": ["Zn", "4a", 0, 0, 0], "charge": 0}, "method": {"name": "r²SCAN supercell, relaxed in a fixed cell", "program": "dft", "known_error": "In 25 pure metals the vacancy's energy was 0.3 eV from the measured one on average and up to 1.1 eV off, and five vacancies other than O's in compounds with a gap were 0.2 to 1.1 eV too low; no alloy or metallic compound was checked, and of magnetic compounds only two oxides, whose O vacancies were 0.3 and 0.9 eV too high."}, "notes": ["It is in a supercell of 78 atoms that repeats every 10.2 Å.", "In the compound the chemical potential of Zn is at most its element's, and wherever it is lower, the vacancy costs less by as much.", "Only the neutral defect was calculated, though in a crystal with a gap a charged one may cost less.", "An element's sites are numbered in the order in which the structure lists them.", "The remaining notes are on the crystal's structure and ground state.", "In our tests on thirteen oxides of pentavalent V, the gap in r²SCAN was from 13% narrower than the measured one to 30% wider, and more often wider."], "caution": "Some of these results are doubtful; see the notes after them.", "values": {"formation_energy_with_its_atom_put_in_its_element_eV": 5.91, "the_same_with_no_atom_moved_eV": 7.19, "element_as": "hcp Zn (space group P6_3/mmc)", "change_of_net_moment_muB": 0.0}, "structure": {"cell": {"a": 6.052, "b": 11.54, "c": 8.243}, "sites": [["Zn", "4a", 0, 0, 0], ["Zn", "8e", 0.25, 0.1361, 0.25], ["V", "8f", 0, 0.1223, 0.6202], ["O", "8f", 0, 0.0006, 0.7547], ["O", "8f", 0, 0.2501, 0.2277], ["O", "16g", 0.2284, 0.1183, 0.5011]], "relaxed_in": "r²SCAN", "starting_structure": "a calculated one from the Materials Project"}, "ground_state": {"method": "r²SCAN", "program": "dft", "energy_above_hull_meV_per_atom": 0, "magnetic_order": "none"}, "notes_on_the_results": {"notes": ["Of the sites that DFT relaxed, the cheapest is Zn1.", "Relaxing moves the nearest atoms: 6 O by 0.13 Å outwards on average.", "The crystal's gap in r²SCAN is 3.06 eV, and the vacancy leaves 2.0 holes in the valence band or near it. Electrons or holes crowd the band of so small a cell, and an estimate of that, 0.35 eV, has been taken off the energy. Even so, the vacancy's energy can lie 0.5 eV from a lone one's.", "Many real oxides, nitrides and halides trap a hole on one or two anions beside a cation's vacancy, and a functional without exact exchange tends to spread it. So such a vacancy's empty levels may lie much deeper in the gap, and nothing here shows that it is a shallow acceptor.", "A learned potential (PET-OMat) gave DFT its first guesses. It also pushed the atoms around this vacancy to look for other minima, and the lowest that it reached in that way led DFT to a higher form. Eight further starting structures for DFT had a new bond between two of the vacancy's anions. Those gave no clearly lower form. Also relaxed: Zn1 from a pushed guess, 0.20 eV higher, but 0.15 eV lower without our estimates for crowded bands (its largest move is O's 0.64 Å and its shortest new contact is O–O at 1.45 Å); Zn2 from its first guess, 0.24 eV higher (its largest move is O's 0.17 Å); Zn2 from a pushed guess, 0.72 eV higher (its largest move is O's 1.03 Å and its shortest new contact is O–O at 1.43 Å); Zn2 from a starting structure with bonded anions, 0.80 eV higher; Zn1 from a starting structure with bonded anions, 2.27 eV higher; Zn2 from a starting structure with bonded anions, 2.40 eV higher; Zn2 from a starting structure with bonded anions, 2.92 eV higher."]}, "run_times": {"this_property": ["The learned potential PET-OMat, relaxations of a supercell with a vacancy (77 atoms, 2 defect positions): 1.8 min on 16 vCPUs (AMD EPYC).", "r²SCAN relaxation in a fixed cell, 13 runs (9 k-points): from 24 s (78 atoms, 5 steps) to 1.9 min (77 atoms, 15 steps) on 16 vCPUs (AMD EPYC), summing to 14 min.", "r²SCAN single point, 28 runs (77 atoms): from 19 s (9 k-points) to 62 s (24 k-points) on 16 vCPUs (AMD EPYC), summing to 22 min.", "r²SCAN single point, 2 runs (26 atoms): 8 s (3×3×3 k-mesh) and 85 s (72 k-points) on 4 vCPUs (Intel Xeon).", "Together these used 10 vCPU-hours.", "Its runs, timed or not, include those on the perfect crystal, but not any shared ones behind its element's energy."]}}